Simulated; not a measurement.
{"formula": "MnInO3", "space_group": "P6_3cm", "property": "lattice thermal conductivity", "of": {"temperature_K": 300}, "method": {"name": "the phonons' Boltzmann equation with three-phonon, four-phonon and isotope scattering but none by spins, and wave-like tunnelling between branches, on forces from r²SCAN+U", "program": "The DFT code, phono3py 4.13 and FourPhonon 1.3, with our own scripts for the force constants", "known_error": "In our test of r²SCAN near 300 K on 44 crystals that are bonded in three dimensions, it lay typically 13% above single crystals' measured values and 50% above polycrystals', and one in ten was off by a factor of 2. None of those was a metal or a magnet, or held hydrogen."}, "notes": ["The crystal is taken as perfectly ordered, and any mixing of its elements on one kind of site, as in a solid solution, would usually lower the conductivity, and greatly if their masses differ widely.", "The conductivity is a mean over directions, for the perfect lattice as it is at 0 K, whether or not that survives to this temperature.", "The force constants were fitted to the forces in 48 randomly displaced supercells, with Born charges found by perturbation theory with PBEsol+U, on the crystal as relaxed in that, with a U of 3.9 eV on Mn.", "The strongest bonds set the cubic forces' share, which says little of a loosely held atom.", "The carriers' medians are weighted by the heat that each mode carries, and that of the free path needn't be the product of the other two. These medians follow whichever modes still carry the heat, so more scattering can raise them.", "Branches are counted from the lowest at each wavevector.", "The phonons' mesh has 147 wavevectors, and a listed mode's share of the heat is that of all its equivalent wavevectors together. The modes nearest Γ also stand for the longer waves that the mesh misses, so their shares, and those of the lowest frequencies, depend on the mesh.", "Tunnelling between branches is in the conductivity, and is left out of the shares of the heat and of the medians.", "An element's sites are numbered in the order in which the structure lists them.", "The heat capacity and the diffusivity too are the vibrations' alone.", "Wavevectors q are in the reciprocal axes of the conventional cell.", "The remaining notes are on the crystal's structure and ground state.", "In our tests on oxides, the gap in r²SCAN with a U missed measured ones by 0.5 eV on average, and was about as often too wide as too narrow.", "r²SCAN+U can choose the wrong magnetic order, or give one to a crystal that really has none."], "structure": {"cell": {"a": 5.912, "c": 11.477}, "sites": [["Mn", "6c", 0.3347, 0, 0], ["In", "2a", 0, 0, 0.228], ["In", "4b", "1/3", "2/3", 0.2634], ["O", "2a", 0, 0, 0.026], ["O", "4b", "1/3", "2/3", 0.4831], ["O", "6c", 0.3097, 0, 0.8348], ["O", "6c", 0.3591, 0, 0.1646]], "relaxed_in": "r²SCAN+U (U = 1.7 eV on Mn)", "starting_structure": "a calculated one from the Materials Project"}, "values": {"conductivity_W_per_m_K": 5.8, "conductivity_by_axis_W_per_m_K": {"a": 4.9, "b": 4.9, "c": 7.6}, "isotopically_pure_conductivity_W_per_m_K": 5.9, "conductivity_in_100_nm_grains_W_per_m_K": 4.0, "conductivity_by_axis_within_one_100_nm_grain_W_per_m_K": {"a": 3.6, "b": 3.6, "c": 4.8}, "frequency_below_which_heat_is_carried_in_100_nm_grains_cm-1": {"50%": 82, "90%": 230}, "percent_of_heat_by_the_lowest_three_branches_in_100_nm_grains": 40, "lattice_thermal_diffusivity_mm2_per_s": 2.1, "isochoric_heat_capacity_MJ_per_m3_K": 2.79, "heat_carriers": {"median_free_path_nm": 33, "median_speed_km_per_s": 3.1, "median_lifetime_ps": 9.6, "percent_of_heat_capacity_that_carries_half_the_heat": 0.6}, "frequency_below_which_heat_is_carried_cm-1": {"50%": 63, "90%": 178}, "percent_of_heat_by_frequency_cm-1": {"0 to 50": 41, "50 to 100": 35, "100 to 150": 11, "150 to 200": 6, "200 to 250": 2, "250 to 300": 1, "300 to 350": 1, "over 350": 4}, "percent_of_heat_by_branch": {"1": 24, "2": 30, "3": 1, "4": 8, "5": 3, "6": 7, "7 to 90": 27}, "modes_that_carry_the_most_heat": [{"branch": 2, "at": "q = (1/7, 0, 1/3)", "equivalent_wavevectors": 12, "frequency_cm-1": 45, "speed_km_per_s": 3.5, "lifetime_ps": 25, "percent_of_heat": 9.3}, {"branch": 2, "at": "q = (1/7, 0, 0)", "equivalent_wavevectors": 6, "frequency_cm-1": 36, "speed_km_per_s": 3.6, "lifetime_ps": 39, "percent_of_heat": 8.4}, {"branch": 1, "at": "q = (0, 0, 1/3)", "equivalent_wavevectors": 2, "frequency_cm-1": 38, "speed_km_per_s": 3.8, "lifetime_ps": 63, "percent_of_heat": 6.4}, {"branch": 2, "at": "q = (0, 0, 1/3)", "equivalent_wavevectors": 2, "frequency_cm-1": 38, "speed_km_per_s": 3.8, "lifetime_ps": 63, "percent_of_heat": 6.4}, {"branch": 1, "at": "q = (1/7, 0, 0)", "equivalent_wavevectors": 6, "frequency_cm-1": 25, "speed_km_per_s": 2.8, "lifetime_ps": 42, "percent_of_heat": 5.6}, {"branch": 6, "at": "q = (1/7, 1/7, 0)", "equivalent_wavevectors": 6, "frequency_cm-1": 99, "speed_km_per_s": 5.7, "lifetime_ps": 10, "percent_of_heat": 4.3}, {"branch": 1, "at": "q = (1/7, 0, 1/3)", "equivalent_wavevectors": 12, "frequency_cm-1": 44, "speed_km_per_s": 3.1, "lifetime_ps": 13, "percent_of_heat": 4.0}, {"branch": 7, "at": "q = (1/7, 0, 1/3)", "equivalent_wavevectors": 12, "frequency_cm-1": 91, "speed_km_per_s": 5.9, "lifetime_ps": 2.8, "percent_of_heat": 3.0}], "heat_capacity_weighted_anharmonic_linewidth_percent_of_frequency": 2.8, "cubic_forces_at_classical_thermal_displacements_percent_of_harmonic": 16, "four_phonon_percent_of_heat_carrying_phonons_scattering": 12, "tunnelling_percent_of_conductivity": 13}, "ground_state": {"method": "r²SCAN+U", "program": "dft", "energy_above_hull_meV_per_atom": 0, "magnetic_order": "ferrimagnetic"}, "notes_on_the_results": {"notes": ["The forces are those of the ferrimagnetic state that was calculated, at 0 K. Its spins or orbitals then have less symmetry than the crystal, so the fit averages the force constants over their domains, and misses the harmonic forces by 1.5%. Heat that the spins carry is left out, and so is their scattering of phonons. That scattering would lower the lattice's part, above all where the spins are disordered. In our test at 300 K, MnF₂, MnO and MnTe, and NiO and Fe₂O₃ with a U, came out at 0.7 to 1.4 times their measured conductivities, but Cr₂O₃ at 3.4 times.", "The conductivity would be 18% higher without four-phonon scattering, and unchanged in the relaxation-time approximation.", "Our own correction for the longest sound waves, which phono3py's mesh samples poorly, gives 18% of the conductivity.", "The grains' walls are taken to scatter every phonon. The conductivity in grains includes 0.74 W/(m K) of tunnelling, which was calculated again with the walls' scattering added to the modes' widths. The values by axis within one grain include tunnelling.", "Tunnelling isn't calculated again for the mean values without four-phonon scattering and with one isotope of each element, but is held at 0.73 W/(m K).", "By the fitted force constants, the lowest optical mode at Γ is 43 cm⁻¹, moving the atoms mostly along c, with 74% of its kinetic energy on In (74% on In2) and 25% on O (13% on O2); and the lowest mode of the waves that double the cell, at A, is 56 cm⁻¹, moving the atoms mostly perpendicular to c, with 60% of its kinetic energy on In (40% on In2 and 20% on In1), 20% on Mn and 20% on O. A mode can be low because its atoms are heavy, so these shares needn't show which atom is held most loosely.", "A separate calculation of its harmonic spectrum, by frozen waves, found no imaginary mode at its own wavevectors.", "The remaining notes are on the crystal's structure and ground state.", "The crystal's relaxation began in space group P-3c1 with 30 atoms in the primitive cell, and didn't keep that symmetry."]}, "run_times": {"this_property": ["Drawing of randomly displaced supercells: 3 s on 4 vCPUs (Intel Xeon).", "r²SCAN+U single point, 52 runs (spin-polarised): from 41 s (90 atoms, 2×2×2 k-mesh) to 2.8 min (150 atoms, 6 k-points) on 16 vCPUs, summing to 87 min.", "PBEsol+U single point, 2 runs (30 atoms, 32 k-points, spin-polarised): 35 to 48 s each on 4 vCPUs (AMD EPYC).", "PBEsol+U single point (30 atoms, 120 k-points, spin-polarised): 34 s on 16 vCPUs (AMD EPYC).", "PBEsol+U search for the lowest filling of the orbitals (30 atoms, 9 k-points, spin-polarised, light settings): 21 s on 4 vCPUs (AMD EPYC).", "PBEsol+U relaxation (30 atoms, 32 k-points, spin-polarised, 7 steps): 34 s on 16 vCPUs (AMD EPYC).", "PBEsol+U single point with band energies, 2 runs (30 atoms, 120 k-points, spin-polarised): 49 s (bands at 51 k-points) and 55 s (bands at 15 k-points) on 16 vCPUs.", "PBEsol+U DFPT permittivity and Born charges with their ground state (30 atoms, 81 k-points, 640-point k-mesh for the field's response in a reduced basis, spin-polarised): 11 min on 32 vCPUs (AMD EPYC).", "phono3py and FourPhonon, phonon Boltzmann transport with three-phonon scattering and randomly sampled four-phonon processes, after a fit of force constants to given forces (30 atoms, 147 three-phonon q-points): 5.2 min on 16 vCPUs (Intel Xeon).", "Together these used 31 vCPU-hours."]}}